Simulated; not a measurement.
{"formula": "Ba2CoWO6", "space_group": "Fm-3m", "property": "the electronic and static permittivities, Born charges and optical vibrations at Γ", "method": {"name": "the dielectric response, starting from the crystal as relaxed in HSEsol", "program": "our DFT code", "run_in": "HSEsol", "as_run": ["Our DFT code calculated the response to a field and the vibrations at Γ by perturbation theory in HSEsol, for the relaxed crystal, in its magnetic order and averaged over that order's domains. The force constants come from a coarser k-mesh than usual, on which soft polar vibrations come out too soft."], "by_quantity": ["birefringence: HSEsol, of the electrons alone, at long wavelengths; in size", "refractive index: HSEsol, of the electrons alone, at long wavelengths"], "in_general": "Perturbation theory gives the electronic permittivity and, except in most magnets, the Born charges. Where it can't take the ground state's functional, another stands in. Harmonic vibrations give the ions' part. Against measurements, r²SCAN's electronic permittivity was typically 5% off (HSE06's 2%), at worst 31% high or 66% low, and the top frequency 3%. Across 120 crystals, r²SCAN's static permittivity was typically 4% off below 20, and 21% above. Our DFT code gives the electrons' response and force constants. A repeat uses VASP. Our own scripts take slopes where runs give only forces or Berry phases, impose symmetry and sum rules, find the modes, and apply Gonze and Lee's formulas."}, "notes": ["Our DFT code calculated the response to a field and the vibrations at Γ by perturbation theory in HSEsol, for the relaxed crystal, in its magnetic order and averaged over that order's domains. The force constants come from a coarser k-mesh than usual, on which soft polar vibrations come out too soft."], "values": {"electronic_permittivity": 4.63, "static_permittivity": 21.6, "refractive_index": 2.151, "birefringence": 0, "lowest_optical_vibration_at_Γ_in_cm⁻¹": 122, "highest_vibration_at_Γ_without_the_longitudinal_shift_in_cm⁻¹": 850, "highest_vibration_at_Γ_with_the_longitudinal_shift_in_cm⁻¹": 850}, "structure": {"cell": {"a": 8.024}, "sites": [["Ba", "8c", 0.25, 0.25, 0.25], ["Co", "4a", 0, 0, 0], ["W", "4b", 0.5, 0.5, 0.5], ["O", "24e", 0.2621, 0, 0]], "relaxed_in": "HSEsol", "starting_structure": "a measured one from the Crystallography Open Database"}, "notes_on_the_results": {"notes": ["Electronic permittivity ε∞, with the ions held: 4.63. Well below the gap and above the vibrations, the mean gives a refractive index of 2.151.", "Born charges in e, as means over directions: Ba +2.84, Co +2.76, W +7.44, O −2.64 (principal values −4.22, −1.86 and −1.86).", "Static permittivity, with the ions free and the cell held: 21.6. Of the 17.0 that the ions add to the mean, 5.96 comes from the vibration at 314 cm⁻¹ (kinetic energy 60% O and 38% W), 4.98 from that at 215 cm⁻¹ (81% Co and 14% O) and 4.68 from that at 135 cm⁻¹ (55% Ba, 24% W and 14% O). The polar vibrations' mean frequency, weighted by what each adds and taken over inverse squares, is 199 cm⁻¹.", "Optical vibrations at Γ, without the longitudinal shift, in cm⁻¹: 122 (×3), 135* (×3), 137 (×3), 215* (×3), 272 (×3), 314* (×3), 440 (×3), 570 (×2), 594* (×3), 850. Those marked * are infrared-active. The lowest one's kinetic energy is 100% Ba, and the highest one's 100% O. With the field that a long polar wave brings, the polar vibrations reach 732 cm⁻¹ at most, so the highest frequency is still the 850 of one that isn't polar."]}, "run_times": {"this_calculation": ["Our DFT code, HSEsol DFPT Γ-point phonons with their ground state, stopped by an error (10 atoms, 3×3×3 k-mesh, spin-polarised): 48 s on 16 vCPUs (AMD EPYC).", "Our DFT code, HSEsol DFPT Γ-point phonons with their ground state (10 atoms, 3×3×3 k-mesh, spin-polarised): 6.3 min on 16 vCPUs (AMD EPYC).", "Our DFT code, HSEsol single point (10 atoms, 4×4×4 k-mesh, spin-polarised): 55 s on 16 vCPUs (AMD EPYC).", "Our DFT code, HSEsol DFPT permittivity and Born charges with their ground state (10 atoms, 4×4×4 k-mesh, spin-polarised): 2.8 min on 32 vCPUs (Intel Xeon).", "Together these used 3.6 vCPU-hours."]}}